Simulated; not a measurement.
{"formula": "LaBi2O6", "space_group": "P-31m", "property": "electric field gradients and quadrupole couplings", "method": {"name": "r²SCAN", "program": "dft", "known_error": "In our tests on 74 crystals, 83 quadrupole couplings of various elements lay typically 10% from the measured ones, and within 25% four times in five, though small ones can be far off."}, "notes": ["The gradients are for atoms at rest. Vzz is the tensor's principal value of largest size. A coupling is the size of eQVzz/h, for the isotope's tabulated quadrupole moment Q (Stone, IAEA, INDC(NDS)-0833, 2021, and for Bi arXiv:2503.19488). The gradients are calculated with harder PAW data than usual, which can change the gradients at elements other than Bi by about a tenth.", "Spin–orbit coupling is left out, which can move the gradients at and beside Bi. In our tests it moved some heavy elements' by next to nothing, and Bi's in Bi₂Se₃ by over half."], "caution": "Some of these results are doubtful; see the notes after them.", "values": {"sites": {"La": {"Vzz_1e21_V_per_m2": -1.72, "asymmetry": 0.0, "isotope": "139La", "quadrupole_coupling_size_MHz": 8.57, "highest_NQR_line_MHz": 1.84}, "Bi": {"Vzz_1e21_V_per_m2": 12.8, "asymmetry": 0.0, "Vzz_axis": "along c", "isotope": "209Bi", "quadrupole_coupling_size_MHz": 131, "highest_NQR_line_MHz": 21.8}, "O": {"Vzz_1e21_V_per_m2": 9.82, "asymmetry": 0.83, "isotope": "17O", "quadrupole_coupling_size_MHz": 6.08, "highest_NQR_line_MHz": 1.65}}}, "structure": {"cell": {"a": 5.719, "c": 5.094}, "sites": [["La", "1a", 0, 0, 0], ["Bi", "2d", "1/3", "2/3", 0.5], ["O", "6k", 0.3588, 0, 0.2733]], "relaxed_in": "r²SCAN", "starting_structure": "a calculated one from the Alexandria database"}, "ground_state": {"method": "r²SCAN", "program": "dft", "energy_above_hull_meV_per_atom": 111, "magnetic_order": "none"}, "notes_on_the_results": {"notes": ["By Löwdin's projections, Bi's p orbital along the axis of Vzz holds 0.54 electrons, and the two across it 0.56 each on average. These counts move charge from anions to cations, so they compare only between sites with like neighbours, and to about 0.03 electron. In our tests an imbalance of under 0.2 electron followed the gradient poorly.", "At La and O, a coarser mesh of k-points may change the gradient by up to a quarter, or by 0.04 × 10²¹ V/m² where it is small.", "Where the asymmetry is near 1, Vzz's sign and axis say little.", "The remaining notes are on the crystal's structure and ground state.", "By the formula's charges, its Bi has a partly filled s shell, so in the real crystal those ions may split into two valences and open a gap. In our tests BaBiO₃, SrBiO₃ and BiO₂ were metals with one Bi site, but had gaps in lower forms with two."]}, "run_times": {"this_property": ["r²SCAN single point with electric field gradients, 2 runs (9 atoms, 800 eV cutoff): 12 s (1,573 k-points) and 28 s (3,136 k-points) on 16 vCPUs (AMD EPYC).", "r²SCAN single point (9 atoms, 768 k-points): 20 s on 4 vCPUs (AMD EPYC).", "Together these used 12 vCPU-minutes."]}}